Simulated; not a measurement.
{"formula": "BaMnBr6", "space_group": "C2/c", "property": "Bader charges", "method": {"name": "r²SCAN+U+rVV10 (U = 1.7 eV on Mn), with Bader's analysis of the density", "program": "our DFT code", "known_error": "In our tests on over 100 crystals, our DFT code's and VASP's mean charges of an element differed by 0.01 e in the median, and by about 0.3 e at most, in perchlorates, where our DFT code's match a calculation with all the electrons."}, "notes": ["Sites are numbered by element in the order of the structure's list, and are given only where an element's atoms differ by 0.05 e or more.", "A Bader charge is not an oxidation state: in a salt it's usually smaller, and in an alloy it also counts how the atoms share the space.", "Our own script averages the atoms' charges, and gives any maximum of the density on a bond between two like atoms of a non-metal or metalloid to those atoms.", "The remaining notes are on the crystal's structure and ground state.", "In our tests on five chlorides and bromides, the gap in r²SCAN with a U was up to 1.5 eV too narrow.", "r²SCAN+U+rVV10 can choose the wrong magnetic order, or give one to a crystal that really has none."], "structure": {"cell": {"a": 9.97, "b": 9.1, "c": 10.874, "beta": 91.75}, "sites": [["Ba", "4e", 0, 0.5294, 0.25], ["Mn", "4c", 0.25, 0.25, 0], ["Br", "8f", 0.0163, 0.1885, 0.9397], ["Br", "8f", 0.1939, 0.4835, 0.5034], ["Br", "8f", 0.1967, 0.2238, 0.2214]], "relaxed_in": "r²SCAN+U+rVV10 (U = 1.7 eV on Mn)", "starting_structure": "a guess, made by putting other elements into another crystal's structure, and relaxing or resizing it with learned potentials"}, "values": {"mean_charges_e": {"Ba": 1.57, "Mn": 1.43, "Br": -0.5}, "charges_of_unlike_sites_e": {"Br1": -0.46, "Br2": -0.52, "Br3": -0.52}, "mean_basin_volumes_Å3": {"Ba": 26.3, "Mn": 9.8, "Br": 34.7}}, "ground_state": {"method": "r²SCAN+U+rVV10", "program": "our DFT code", "energy_above_hull_meV_per_atom": 80, "magnetic_order": "ferromagnetic"}, "run_times": {"this_property": ["Our DFT code, r²SCAN+U+rVV10 single point with Bader charges (16 atoms, 100 k-points, spin-polarised): 49 s on 16 vCPUs (AMD EPYC)."]}}